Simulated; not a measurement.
{"step": "CH2CNCCH2* → CH2CNCCH* + H*", "face": "CoSi₂(110)", "about": "Part of a network of reactions for the thermal atomic layer deposition of CoSi2 on itself. The slab was cut from the crystal at rev-vdW-DF2's lattice (a = 5.349 Å), and is 7.6 Å thick, with its lowest 60% of atoms held and Co and Si outermost. In rev-vdW-DF2 its surface energy is 16% above that of the lowest face that was tried, (111), at chemical potentials midway between those of the film's equilibria with its two neighbouring solids. In rev-vdW-DF2's tests of this slab with Cl, CO and an adatom, a finer k-mesh than the energies' moved an energy of adsorption by up to 0.03 eV (1.8%), a wider cell (where the site was the same) by 0.02 eV (1.3%), and more held layers by 0.03 eV (1.8%), where the percentages are of those energies' mean size.", "method": "Plane-wave PAW DFT in our DFT code. rev-vdW-DF2 made the structures and vibrations, from starts that learned potentials proposed, and r²SCAN+rVV10, optB88-vdW and RPBE are single points on those structures. optB88-vdW is close kin to rev-vdW-DF2, so their agreement shows little, and RPBE has no dispersion, so it binds large fragments too weakly. A star marks what is adsorbed. Each fragment is alone in its cell on a clean face, where a film that grows is crowded and rough. Energies are electronic, with no zero-point energy unless they say so. The slab is Co30Si60, with its lowest 54 atoms held, in a cell of 1.21 nm² by 22.5 Å, with a dipole correction. Its k-mesh is 2×2 shifted for structures and 3×3 shifted for energies, which are extrapolated from a Gaussian smearing of 0.2 eV. Each energy had a search for lower electronic states. rev-vdW-DF2's also tested for a magnet, and the other methods have spin only where it found one. Wavenumbers are with the slab held still, so by the reduced mass the stretch of a bond to one of its atoms is too low, by up to about half where that atom is much the lighter. Reactants and products are each at their lowest found, and apart, from runs that aren't among those timed here. Atoms count as bonded within 1.22 times the sum of their covalent radii plus 0.1 Å, and hollows of different stacking aren't told apart.", "search": "The learned potential PET-MAD began 18 scans and 40 guesses with the bonds half made, and refined the lowest, which it also tried at 24 other places. Another learned potential climbed from 32 copies of the lowest tops. DFT tried 2 of the lowest paths, and a lower one may exist. Moves between sites and conformers are taken to be faster than the step. One calculator jumped between all these structures, which is the likely cause of any warning on its trajectory's energy.", "known_errors": ["Against 15 barriers of small molecules on Ru, Rh, Ir and NiAl, derived from measurements (three are those of functionals that match molecular beams, one of them RPBE), the mean absolute error was 0.41 eV (46% of the mean size) in rev-vdW-DF2, 0.50 (55%) in r²SCAN+rVV10, 0.35 (39%) in optB88-vdW and 0.16 (18%) in RPBE. On average rev-vdW-DF2 put the 7 from the gas 0.56 eV (77%) too low, the 5 splittings on the surface 0.29 eV (31%) too low and the 3 recombinations 0.28 eV (22%) too high. In rev-vdW-DF2, 29 differences between them of over 0.2 eV (0.87 on average) were 58% off, and 86% had the right sign. So rev-vdW-DF2 missed our pass mark (0.2 eV and 25%, with differences under 50% off and 85% right in sign). RPBE met it. Trends between faces are barely tested. No measured case had a halogen, a precursor or a large ligand, or was on Mo or a silicide.", "A random 162 steps were searched again on PET-MAD alone, about three times as hard and from another seed. In rev-vdW-DF2 its top was over 0.1 eV lower (about 14% of a typical barrier) in 24, and that much higher in 11. Only 10 of the lower ones were converged saddles that lead to the products, and those were at most 0.5 eV lower.", "As a test of the program alone, VASP made r²SCAN+rVV10 single points on the same structures for 1099 steps of smaller fragments without spin. Its barriers differed from our DFT code's by a mean 0.004 eV (0.6% of their mean size), and by at most 0.03."], "outcome": "The top is a saddle that was converged on DFT's forces, with a negative curvature along its mode. DFT relaxations from its two sides gave the structures before and after it. Those could stop at 0.05 eV/Å, so either may be a shelf and no true minimum.", "top_above_the_reactants_eV": {"rev-vdW-DF2": 0.89, "r²SCAN+rVV10": 0.85, "optB88-vdW": 0.98, "RPBE": 1.04, "range": "0.19 eV, 20% of their mean size (0.13 eV without RPBE)"}, "reaction_energy_eV": {"rev-vdW-DF2": 0.51, "r²SCAN+rVV10": 0.38, "optB88-vdW": 0.57, "RPBE": 0.66, "range": "0.28 eV, 53% of their mean size (0.19 eV without RPBE)", "signs": "agree"}, "rates": {"about": "By transition-state theory, at kT/h over the highest in free energy of the top and the two sides, with no tunnelling, diffusion or count of equivalent paths. Where two fragments meet, a constant is per site, and is to be multiplied by both coverages. The adsorbate's atoms vibrate harmonically on a rigid slab, with imaginary modes and those under 50 cm⁻¹ raised to that, which understates the entropy of what is loosely bound.", "°C": [200, 300, 400], "forward": {"rev-vdW-DF2_zero_point_change_to_the_top_eV": -0.13, "rev-vdW-DF2_prefactor_over_the_top_at_300_°C_per_s": "4.8e+12", "log10_rate_constant_per_s": {"rev-vdW-DF2": [4.6, 6.0, 7.1], "r²SCAN+rVV10": [5.0, 6.3, 7.3], "optB88-vdW": [3.6, 5.2, 6.4], "RPBE": [3.0, 4.7, 5.9], "range": [2.0, 1.6, 1.4], "range_without_RPBE": [1.4, 1.1, 0.9]}}, "backward": {"rev-vdW-DF2_zero_point_change_to_the_top_eV": -0.01, "rev-vdW-DF2_prefactor_over_the_top_at_300_°C_per_s": "9.0e+12", "log10_rate_constant_per_s": {"rev-vdW-DF2": [9.0, 9.7, 10.2], "r²SCAN+rVV10": [8.0, 8.9, 9.5], "optB88-vdW": [8.7, 9.5, 10.0], "RPBE": [9.0, 9.7, 10.3], "range": [1.0, 0.8, 0.8], "range_without_RPBE": [1.0, 0.8, 0.7]}}}, "in_rev-vdW-DF2": {"apart": {"CH2CNCCH2*": "C to 1 Co (×2); C to 1 Si; N to 1 Si; C to 1 Co and 1 Si", "CH2CNCCH*": "C to 1 Co and 1 Si (×2); C to 1 Si; N to 1 Si; C to 1 Co", "H*": "H to 1 Co and 1 Si"}, "along_the_path": {"before": {"eV_against_the_top_on_the_structures_mesh": -0.86, "parting_C7–H9_Å": 1.09, "bonded": "C to 1 Co (×2); C to 1 Co and 1 Si; N to 1 Si; C to 1 Si"}, "top": {"eV_against_the_top_on_the_structures_mesh": 0.0, "parting_C7–H9_Å": 1.71, "bonded": "C to 1 Co; C to 1 Co and 1 Si (×2); N to 1 Si; C to 1 Si; H to 1 Co"}, "after": {"eV_against_the_top_on_the_structures_mesh": -0.35, "parting_C7–H9_Å": 2.72, "bonded": "C to 1 Co; C to 1 Co and 1 Si (×2); N to 1 Si; C to 1 Si; H to 1 Co and 1 Si"}}, "at_the_top": {"bonds_to_the_slab_Å": {"C1–Co(s)": [2.12], "C4–Si(s)": [1.92], "C4–Co(s)": [2.02], "N5–Si(s)": [1.93], "C6–Si(s)": [1.95], "C7–Si(s)": [1.94], "C7–Co(s)": [2.02], "H9–Co(s)": [1.5]}, "own_bonds_Å": {"C1–H2": 1.09, "C1–H3": 1.09, "C1–C4": 1.41, "C4–N5": 1.45, "N5–C6": 1.31, "C6–C7": 1.46, "C7–H8": 1.1}, "bader_charge_e": -2.48, "bader_charges_e": {"C1": -0.12, "H2": 0.05, "H3": 0.05, "C4": -0.43, "N5": -1.37, "C6": 0.03, "C7": -0.7, "H8": 0.07, "H9": -0.06}, "work_function_eV": {"clean": 5.09, "with_it": 4.63}, "d_band_centre_of_the_bonded_atoms_when_clean_eV": -1.17, "largest_move_of_a_slab_atom_Å": 0.26, "wavenumbers_cm-1": "778i 209 230 308 326 351 405 476 498 512 577 628 725 771 823 844 876 1042 1068 1094 1275 1441 1442 1926 3020 3027 3114", "structure_Å": "C1 0.00 0.00 2.12; H2 0.84 -0.60 2.47; H3 -0.22 0.89 2.71; C4 -1.03 -0.60 1.37; N5 -2.23 0.20 1.22; C6 -3.45 -0.27 1.21; C7 -3.87 -1.65 1.44; H8 -3.88 -2.06 2.46; H9 -5.57 -1.50 1.51; Co(s) 0.18 0.33 0.04; Si(s) -0.66 -1.98 0.10; Si(s) -1.87 1.58 -0.07; Si(s) -4.60 0.68 -0.04; Co(s) -5.31 -1.66 0.03; Si(s) -3.29 -2.88 0.06"}}, "run_times": ["a search for a fragment's poses with the learned potential PET-MAD (99 atoms): 756 s on 16 vCPUs (AMD EPYC).", "a search for a step's saddles with the learned potential PET-MAD (99 atoms): 694 s on 16 vCPUs (AMD EPYC).", "rev-vdW-DF2 search for a saddle and its ends in our DFT code, with the learned potential PET-MAD choosing the steps (99 atoms): 1,059 s on 16 vCPUs (Intel Xeon).", "rev-vdW-DF2 relaxation of a slab in our DFT code (90 atoms): 25 s on 16 vCPUs (AMD EPYC).", "rev-vdW-DF2 single point on a slab in our DFT code, with a search for lower electronic states, 3 runs (90 to 99 atoms): 28 to 533 s each on 16 vCPUs (AMD EPYC, Intel Xeon).", "r²SCAN+rVV10 single point on a slab in our DFT code, with a search for lower electronic states, 2 runs (90 to 99 atoms): 234 to 260 s each on 16 vCPUs (Intel Xeon).", "optB88-vdW single point on a slab in our DFT code, with a search for lower electronic states, 2 runs (90 to 99 atoms): 46 to 58 s each on 16 vCPUs (AMD EPYC, Intel Xeon).", "RPBE single point on a slab in our DFT code, with a search for lower electronic states, 2 runs (90 to 99 atoms): 50 to 69 s each on 16 vCPUs (Intel Xeon).", "searches for saddles and their ends with a learned potential, and not DFT (99 atoms): 17 s on one shared H100.", "rev-vdW-DF2 force constants of an adsorbate by finite differences in our DFT code, 2 runs (99 atoms): 412 to 745 s each on 16 vCPUs (AMD EPYC, Intel Xeon)."]}